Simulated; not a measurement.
{"formula": "Ba5Ru2O9Cl2", "space_group": "P6_3/mmc", "property": "magnetocrystalline anisotropy and orbital moments", "method": {"name": "r²SCAN with spin–orbit coupling, in the projected form, by second variation, without the spins' canting", "program": "dft", "known_error": "On insulators with first-row d³ or high-spin d⁵ ions in our tests, it missed the measured anisotropy by up to 0.35 meV per magnetic atom. On eight of those in the DFT code, second variation missed by up to 0.13 meV, which was half of that crystal's measured value, and gave the wrong sign for one with a tiny anisotropy. r²SCAN has no unique form for spins that can tilt. On 60 random magnets with small cells, in the DFT code but with older PAW data and coarser k-meshes, the spin–orbit part in its multicollinear form, which we trust less, differed from the projected form's by a median of 21%, and had the other sign for 6."}, "notes": ["These values belong to the calculated collinear order, which may well not be the real one, and another order would have others.", "With 4d and 5d ions we have set three insulators against measurements, whose sizes are uncertain by a factor of two or three. For SrRu₂O₆ and NaOsO₃ r²SCAN gave the measured easy axis, but a smaller size, by up to about five times, or fifteen with canting left out. For (NH₄)₂ReF₆, with rubidium standing in for its ammonium, it gave about twice the size that a powder's susceptibility suggests, and the other sign.", "The anisotropy is for 0 K, and includes the dipolar energy. We haven't tested the orbital moments against measurements.", "An element's sites are numbered as they come in the structure.", "The remaining notes are on the crystal's structure and ground state.", "A non-collinear magnetic order, of which none was calculated, may be lower.", "r²SCAN can choose the wrong magnetic order, or give one to a crystal that really has none."], "caution": "The crystal's structure or ground state is in some doubt; see the notes after the results.", "values": {"anisotropy_constant_MJ_per_m3": 0.33, "anisotropy_energy_meV_per_magnetic_atom": 0.38, "easy_axis": "c", "hard_axis": "[120]", "direction_is_clear_of_the_known_error": true, "orbital_moments_μB": {"spins along c": {"Ru": -0.016, "O2": 0.007}, "spins along a": {"Ru": -0.014, "O2": 0.005}}}, "structure": {"cell": {"a": 5.833, "c": 25.083}, "sites": [["Ba", "2c", "1/3", "2/3", 0.25], ["Ba", "4f", "1/3", "2/3", 0.0828], ["Ba", "4f", "1/3", "2/3", 0.6709], ["Ru", "4e", 0, 0, 0.1941], ["O", "6h", 0.8491, 0.6982, 0.25], ["O", "12k", 0.1599, 0.3198, 0.1562], ["Cl", "4f", "1/3", "2/3", 0.5458]], "relaxed_in": "r²SCAN", "starting_structure": "a measured one from the Crystallography Open Database"}, "ground_state": {"method": "r²SCAN", "program": "dft", "energy_above_hull_meV_per_atom": 0, "magnetic_order": "antiferromagnetic"}, "notes_on_the_results": {"notes": ["In the calculated order, spins are opposed in all of the Ru–Ru pairs at 2.81 Å. The real crystal's pattern can be another.", "Spin–orbit coupling is added to the collinear state by second variation. In r²SCAN the spin moments within atomic spheres are Ru ±1.42, O2 ±0.21 μB. Without spin–orbit coupling, and on a rough k-mesh, the gap is about 1.5 eV.", "The easiest direction is c. Spins along a cost 0.380 meV per magnetic atom more, and along [120], the hardest, 0.400. The barrier between the first two is K = 0.330 MJ/m³. The order has less symmetry than the crystal, and this is for the domain whose spins are reversed by the shortest step along [110] and kept by that along a.", "In meV per magnetic atom, the energy along a less that along c is made of +0.40 from spin–orbit coupling in second variation and −0.02 from the dipolar fields between the atoms (without a sample's shape). Half the change in each element's spin–orbit energy is Ba −0.06, Ru +0.44, O +0.02, Cl +0.00. That splits what two elements cause together equally between them, and would add up to the first part if second order were exact.", "Orbital moments are means over a site's atoms, projected on orthogonalised (Löwdin) atomic orbitals, in second variation, and positive where parallel to the atom's spin.", "The dipolar part is summed over the spin density of the run without spin–orbit coupling. It leaves out each atom's field on itself, taking an atom to be all the points that lie nearest to it.", "In its projected form, r²SCAN sees the spin density only along the direction that is being tested, so a tilt of the spins away from that direction has no exchange field. Symmetry lets the spins cant when they lie along some of these directions. The projected form leaves out the energy of that canting, which can exceed the whole anisotropy, and reverse its sign. Second variation in the multicollinear form, which includes canting but can also give an ion a false anisotropy, above all one of spin ½, would make the whole energy along a less that along c +0.395 meV per magnetic atom, in place of +0.380.", "The finest k-mesh has 64 points, with a smearing of 0.05 eV. The directions are compared by their free energies at that smearing. The PAW data and the cutoff, of 594 eV, are the defaults of the DFT code.", "The remaining notes are on the crystal's structure and ground state.", "Without a U, the gap in r²SCAN of a compound with moments on an open d shell can be several times too narrow.", "The ground state leaves out spin–orbit coupling, which is strong on Ru, and can change or remove the moments, and with them the order and any gap."]}, "run_times": {"this_property": ["r²SCAN single point (72 atoms, 8 k-points, spin-polarised): 41 s on 16 vCPUs (Intel Xeon).", "NumPy and SciPy, dipolar sum over the spin density: 60 s on 16 vCPUs (Intel Xeon).", "r²SCAN single point with force-theorem magnetic anisotropy, continued from the converged state, 3 runs (72 atoms, 8 k-points, spin-polarised): from 4.1 min to 17 min (64-point k-mesh for the non-self-consistent bands) on 16 vCPUs (Intel Xeon), summing to 33 min.", "Together these used 9.3 vCPU-hours."]}}